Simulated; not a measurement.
{"formula": "KNa2VF6", "space_group": "P2_1/c", "property": "relaxed structure and formation energy", "method": {"name": "r²SCAN+U (U = 1 eV on V)", "program": "dft", "known_error": "On oxides and halides with a U in our tests, it missed measured formation enthalpies by 0.03 eV per atom and volumes by 1% on average. Its competing phases and elements may have used any of our builds. Put on one zero, their energies agreed within 0.13 meV per atom in nine of ten, but about one magnetic run in fifty ended in another state."}, "notes": ["A learned potential took the relaxation's first steps, and DFT finished it. No distortion of lower symmetry was looked for, except any that an order of spins or orbitals brings, so the crystal may be unstable against one.", "The hull is built from a list of measured and predicted phases of these elements, in the same method. Most of those were relaxed by a learned potential and then loosely by DFT, which in a few left the potential's cell as it was.", "The energies of the metals with a U, and of O₂, F₂ and Cl₂, each have a shift that is fitted to measured formation enthalpies.", "In our tests on fluorides of Cr and Co, the method favoured the metal's higher valence by about 0.2 eV per metal atom, which bears on the energy above the hull.", "A label such as F1 counts that element's sites, in the structure's order.", "The formation energy is relative to bcc K, bcc Na, V's fitted energy and F₂'s fitted energy.", "Our list of phases has no other structure of this formula, so none was compared.", "In our tests on five chlorides and bromides, the gap in r²SCAN with a U was up to 1.5 eV too narrow. We have tested no fluoride, whose gap may be several eV too narrow.", "r²SCAN+U can choose the wrong magnetic order, or give one to a crystal that really has none."], "caution": "Some of these results are doubtful; see the notes after them.", "values": {"formation_energy_eV_per_atom": -3.116, "energy_above_hull_meV_per_atom": 44, "band_gap_eV": 1.85, "gap_is_direct": false, "least_direct_gap_eV": 1.88, "density_g_per_cm3": 2.92, "volume_Å3_per_atom": 14.21, "magnetic_order": "ferromagnetic", "kind_of_order_is_decided_in_this_method": false, "net_moment_μB_per_formula_unit": 2.0, "dimensions_of_bonding": 3, "is_polar": false, "nearest_neighbours_Å": {"V–F": 1.92, "Na–F": 2.24, "K–F": 2.44}, "neighbours": {"K": "6 F (2 at 2.44, 2 at 2.75 and 2 at 2.78 Å, the nearest two 180° apart) [4 more F at 3.47 to 3.50 Å]", "Na": "6 F at 2.24 to 2.56 Å", "V": "6 F (2 at 1.92, 2 at 1.96 and 2 at 1.97 Å) [VF₆ octahedron, angles 87 to 93°]", "F1": "1 V at 1.92 Å, 2 Na at 2.24 and 2.35 Å and 1 K at 2.44 Å", "F2": "1 V at 1.97 Å, 2 Na at 2.30 and 2.56 Å and 1 K at 2.78 Å", "F3": "1 V at 1.96 Å, 2 Na at 2.27 and 2.34 Å and 1 K at 2.75 Å"}, "shortest_distances_of_other_pairs_Å": {"Na–V": 3.32, "K–Na": 3.39, "Na–Na": 3.58}, "lowest_mixture_of_other_formulas": [{"formula": "Na3VF6", "space_group": "P2_1/c", "share_of_atoms": 0.5, "formation_energy_eV_per_atom": -3.127, "structure_is_from": "the Materials Project"}, {"formula": "K2NaVF6", "space_group": "Fm-3m", "share_of_atoms": 0.5, "formation_energy_eV_per_atom": -3.193, "structure_is_from": "the Materials Project"}], "energy_above_that_mixture_meV_per_atom": 44}, "structure": {"cell": {"a": 5.654, "b": 6.085, "c": 9.945, "beta": 123.82}, "sites": [["K", "2a", 0, 0, 0], ["Na", "4e", 0.2162, 0.0271, 0.7158], ["V", "2d", 0.5, 0, 0.5], ["F", "4e", 0.1798, 0.1448, 0.4795], ["F", "4e", 0.2374, 0.7585, 0.3737], ["F", "4e", 0.43, 0.1393, 0.3028]], "relaxed_in": "r²SCAN+U (U = 1 eV on V)", "before_relaxation": {"source": "a calculated one from the Alexandria database", "space_group": "P2_1/c", "cell": {"a": 5.832, "b": 6.128, "c": 10.211, "beta": 124}, "sites": [["K", "2a", 0, 0, 0], ["Na", "4e", 0.2275, 0.0261, 0.7179], ["V", "2d", 0.5, 0, 0.5], ["F", "4e", 0.1737, 0.1406, 0.4737], ["F", "4e", 0.26, 0.7437, 0.3866], ["F", "4e", 0.4187, 0.1296, 0.2979]]}}, "notes_on_the_results": {"notes": ["The lowest orders that were compared lie within 1 meV per magnetic atom of each other, so in this method the crystal would order only below about 10 K, if at all, unless other pairs of spins couple more strongly.", "Through its 6 F, Na shares edges with 1 Na and 2 V, and corners with 4 Na (Na–F–Na 119 to 131°) and 2 V. Through its 6 F, V shares edges with 4 Na, and corners with 4 Na. That count leaves out K.", "The magnetic order is undecided, since the lowest states are too close to rank with confidence.", "The gap depends on the order: in r²SCAN+U and on the same k-points, another state, with opposed spins and no net moment, has a gap that is 0.06 eV wider.", "Occupations of the d shells' natural orbitals, out of 1 for each spin, with U = 1 eV on V: V, majority 0.99 × 2, 0.21, 0.19, 0.11 and minority 0.18, 0.17, 0.09, 0.07 × 2.", "The electrons with a U may settle in several states, and this is the lowest that a search found in this cell.", "The band gap is indirect, from the zone-boundary point k = (0.5, 0, 0) to Γ. Both edges of the gap belong to the majority spin. The least direct gap within one spin lies at Γ. Here k is in the reciprocal axes of the conventional cell."]}, "run_times": {"relaxation_and_ground_state": ["The learned potential PET-OMat, first guess at the structure, which DFT may not use (20 atoms): 7 s on 4 vCPUs (AMD EPYC).", "r²SCAN+U single point, 8 runs (20 atoms): from 16 s (36 k-points, light settings) to 42 s (32 k-points, spin-polarised, light settings) on 4 vCPUs (Intel Xeon), summing to 4.1 min.", "r²SCAN+U single point, 11 runs (spin-polarised): from 6 s (20 atoms, 36 k-points, light settings) to 36 s (20 atoms, 144 k-points) on 16 vCPUs, summing to 3.3 min.", "r²SCAN+U search for the lowest filling of the orbitals, 2 runs (20 atoms, spin-polarised, light settings): 36 s (12 k-points) and 4.5 min (8 k-points) on 4 vCPUs (Intel Xeon).", "r²SCAN+U relaxation (20 atoms, 36 k-points, spin-polarised, 8 steps): 29 s on 16 vCPUs (Intel Xeon).", "r²SCAN+U single point with band energies, 2 runs (20 atoms, 144 k-points, spin-polarised): 31 s (bands at 20 k-points) and 42 s (bands at 98 k-points) on 16 vCPUs (Intel Xeon).", "Together these used 2.0 vCPU-hours."]}}